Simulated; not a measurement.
{"material": "amorphous Ti₈₀Nb₁₄Pb₆ oxide", "nominal_atomic_percent": {"Nb": 4.65, "O": 66.78, "Pb": 1.99, "Ti": 26.58}, "how_its_cells_were_made": "The learned potential PET-MAD-S 1.6 cooled 6 melts of about 100 atoms (starting temperature 2800 to 3100 K) at 61 to 69 K/ps, with its pressure corrected to DFT's, to 45% of their starting temperature, and then to 300 K in a few ps. VASP, in r²SCAN+rVV10 without spin, then relaxed each glass's atoms and volume at 0 K. Springs kept the hot anions from pairing. So fast a quench leaves more disorder than a real glass has, and the composition may really crystallise or unmix.", "cell": "Number 4 of 6. One cell's values scatter about the glass's.", "atoms_in_the_cell": {"Nb": 4, "O": 66, "Pb": 2, "Ti": 27}, "structure": {"method": "A learned potential's quench, last relaxed in r²SCAN+rVV10 by our DFT code.", "cubic_cell_side_angstrom": 10.618, "positions_angstrom": {"Nb": [[4.58, 2.89, 10.22], [5.66, 4.87, 2.71], [9.63, 9.2, 9.05], [3.7, 1.15, 6.29]], "O": [[9.95, 6.57, 5.26], [1.75, 3.93, 1.76], [7.33, 5.38, 9.73], [2.98, 8.54, 9.79], [0.85, 3.89, 7.47], [3.9, 2.11, 4.65], [9.3, 1.85, 6.15], [0.34, 1.42, 1.09], [5.3, 0.17, 5.35], [7.41, 8.11, 1.1], [4.89, 4.18, 8.89], [5.16, 3.89, 0.98], [1.32, 3.66, 4.41], [10.27, 10.44, 4.56], [3.98, 4.34, 3.39], [5.93, 0.73, 2.5], [5.39, 9.65, 8.93], [9.57, 2.13, 3.27], [7.62, 0.38, 4.48], [9.18, 7.85, 3.02], [3.49, 10.08, 3.17], [1.13, 6.25, 3.0], [10.08, 10.14, 7.45], [6.31, 5.62, 4.36], [2.83, 10.21, 5.67], [7.08, 5.01, 6.96], [5.2, 6.56, 2.03], [0.88, 9.62, 2.42], [7.48, 5.16, 1.89], [6.33, 8.78, 3.68], [2.46, 5.59, 8.63], [5.23, 9.29, 1.33], [6.82, 3.13, 3.15], [8.19, 8.11, 9.04], [7.31, 10.49, 7.04], [9.68, 6.49, 0.53], [5.1, 1.31, 7.62], [2.65, 2.75, 9.81], [1.25, 1.54, 6.21], [0.24, 7.75, 8.43], [6.03, 7.89, 6.43], [1.46, 6.9, 0.2], [4.22, 5.55, 6.44], [2.81, 7.94, 7.28], [4.06, 7.55, 4.5], [4.77, 0.94, 10.42], [0.07, 9.34, 10.56], [0.04, 1.95, 9.22], [1.25, 8.42, 4.79], [2.88, 7.94, 1.97], [8.46, 8.82, 5.55], [8.6, 10.47, 1.9], [8.3, 0.35, 9.45], [9.51, 4.0, 5.06], [2.68, 0.52, 8.19], [0.23, 4.32, 10.48], [1.75, 5.79, 5.71], [8.48, 3.27, 8.19], [3.47, 2.05, 1.83], [8.59, 2.82, 0.71], [6.78, 2.67, 5.69], [3.14, 2.93, 7.13], [1.41, 1.33, 3.62], [6.57, 2.38, 9.49], [9.83, 4.86, 2.62], [2.71, 10.42, 0.54]], "Pb": [[9.62, 5.68, 8.89], [6.03, 7.52, 9.96]], "Ti": [[0.1, 2.27, 4.85], [0.69, 5.6, 1.29], [1.39, 2.23, 7.89], [8.45, 6.76, 1.75], [2.77, 2.98, 3.28], [4.43, 8.1, 2.77], [0.27, 5.31, 4.29], [6.28, 1.51, 4.28], [4.22, 0.36, 1.72], [8.87, 2.08, 9.67], [6.42, 0.49, 8.55], [9.92, 8.22, 4.58], [9.06, 0.01, 6.04], [8.25, 3.46, 6.26], [1.99, 7.32, 8.82], [6.55, 9.36, 5.52], [6.95, 9.69, 2.22], [1.19, 2.86, 0.36], [1.71, 8.81, 0.86], [5.83, 6.11, 6.01], [10.21, 0.47, 2.41], [6.73, 4.17, 8.67], [3.62, 10.28, 9.45], [1.86, 10.16, 4.1], [2.58, 4.71, 7.05], [2.61, 7.43, 5.59], [8.51, 3.5, 2.37]]}}, "density": {"method": "The volume that VASP's r²SCAN+rVV10 gave after the learned potential's quench.", "known_error": "It was 4% from the measured density (root mean square) in 45 oxide glasses and dense films.", "g_per_cm3": 4.35}, "thermal_conductivity": {"method": "Calculated by the harmonic theory of Allen and Feldman, in r²SCAN+rVV10 without spin, by our plane-wave PAW DFT code. That relaxed the cell's atoms again at its volume, to 0.003 eV/Å, and found its force constants by perturbation theory, at 500 eV and Γ. They were interpolated to 4×4×4 wavevectors, with the long-ranged forces of the Born charges. A mode's diffusivity sums its couplings to the others by the heat flux, and we gave that sum's delta function a Gaussian's standard deviation of 1.2 meV, which is four spacings of the lower half of the modes. The modes have Bose–Einstein statistics, and the structure is frozen at every temperature. Anharmonicity, the long free paths of sound waves, any electrons' heat and a film's interfaces are left out.", "known_error": "It usually reads low, and it failed its check on films. For about 55 bulk oxide glasses at room temperature, it gave a median 0.8 of the measured value, and 0.65 to 1.1 for eight in ten. About a quarter of those were measured as diffusivities, which we multiplied by our own heat capacities. For 19 oxide and nitride films the median was 0.8 too, but that range was 0.5 to 1.6, and it predicted the changes between one laboratory's films no better than assuming none. In–Zn and In–Ga–Zn oxides read 0.45 to 0.75, and no oxide of Hf or Zr could be checked. Other temperatures are nearly unchecked, and the cold values can be much lower still, as Si₃N₄'s was at 100 K.", "at_300_k_w_per_m_k": 1.02, "along_x_y_and_z_at_300_k_w_per_m_k": [1.05, 1.02, 0.992], "by_temperature_w_per_m_k": {"100 K": 0.478, "150 K": 0.686, "200 K": 0.835, "250 K": 0.942, "300 K": 1.02, "400 K": 1.12, "500 K": 1.18, "600 K": 1.21}}, "dielectric_response": {"method": "Perturbation theory in r²SCAN+rVV10 by our DFT code, on a shifted 2×2×2 mesh, with the ions' part from the harmonic modes at Γ. One soft mode can dominate that part in a cell.", "known_error": "These weren't themselves checked against measurements. In 356 oxide cells both constants were a median 2% above those of a method in VASP, whose static constant erred by about 25% against measured oxides. That one was 1.6 to 1.8 times too high for five of nine films with much La or Zr, and only 0.4 to 0.6 of the four highest measured constants, those of Nb₂O₅, SrTa₂O₆, LaLuO₃ and a bismuth borate.", "electronic_dielectric_constant": 5.39, "static_dielectric_constant": 33.1, "mean_born_charges_e": {"Nb": 6.67, "O": -2.66, "Pb": 3.57, "Ti": 5.26}}, "run_times": ["r²SCAN+rVV10 relaxation, perturbation theory with a field and Allen–Feldman sums in our DFT code (99 atoms): 519 s on 16 vCPUs (AMD EPYC)."]}